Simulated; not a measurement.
{"formula": "FeGa2Se3S", "space_group": "P1", "property": "band gap and magnetic moments under pressure", "method": {"name": "r²SCAN, from cells of slightly less and more volume with the shape and atoms relaxed, at 0 K", "program": "dft", "known_error": "In our tests of r²SCAN on nine mostly stiff crystals without moments, the gap's dE/d ln V was on average 1.0 eV from the measured one and its dE/dP 7 meV per GPa, though a soft crystal's error per GPa can be many times that, and those tests say nothing of a magnet's slopes."}, "notes": ["The remaining notes are on the crystal's structure and ground state.", "r²SCAN can choose the wrong magnetic order, or give one to a crystal that really has none."], "caution": "Some of these results are doubtful; see the notes after them.", "structure": {"cell": {"a": 5.538, "b": 5.618, "c": 6.6, "alpha": 64.73, "beta": 65.36, "gamma": 89.3}, "sites": [["Fe", "1a", 0, 0, 0], ["Ga", "1a", 0.2419, 0.757, 0.5115], ["Ga", "1a", 0.4837, 0.5083, 0.0074], ["Se", "1a", 0.0977, 0.1363, 0.2717], ["Se", "1a", 0.6162, 0.61, 0.2717], ["Se", "1a", 0.8612, 0.3838, 0.7437], ["S", "1a", 0.3631, 0.8702, 0.7578]], "relaxed_in": "r²SCAN", "starting_structure": "a calculated one from the Open Quantum Materials Database"}, "values": {"gap_slope_with_pressure_meV_per_GPa": -12.6, "gap_slope_with_log_volume_eV": 0.54, "least_direct_gap_slope_with_log_volume_eV": 0.45, "log_moment_slope_with_log_volume": 0.08, "hydrostatic_bulk_modulus_GPa": 42.9}, "ground_state": {"method": "r²SCAN", "program": "dft", "energy_above_hull_meV_per_atom": 20, "band_gap_eV": 0.62, "magnetic_order": "antiferromagnetic"}, "notes_on_the_results": {"notes": ["With 2% less and more volume (steps of 0.02 in ln V), and the shape and atoms relaxed, in the same magnetic order, the pressure changes by +0.89 and −0.82 GPa, which is a bulk modulus of 42.9 GPa. Each 1% of volume changes a by 0.37%, b by 0.34% and c by 0.29%, and the angles too.", "The r²SCAN gap changes by −11 meV when squeezed and by +11 meV when stretched, so dE/d ln V is 0.54 eV and dE/dP is −12.6 meV per GPa.", "The least direct gap changes by −9 meV when squeezed and by +9 meV when stretched, so its dE/d ln V is 0.45 eV and its dE/dP is −10.6 meV per GPa.", "The integral of the spin density's size, which is 0.56 μB per atom, changes by −0.16% when squeezed and by +0.16% when stretched, so d ln m/d ln V is 0.08.", "A slope of under 1 eV in the volume is within the method's error, so even its sign is unsure.", "The remaining notes are on the crystal's structure and ground state.", "Without a U, the gap in r²SCAN of a compound with moments on an open d shell can be several times too narrow."]}, "run_times": {"this_property": ["r²SCAN relaxation in a fixed cell, 9 runs (14 atoms, 126 k-points, spin-polarised): from 46 s (2 steps) to 1.7 min (5 steps) on 16 vCPUs, summing to 12 min.", "r²SCAN single point with band energies, 3 runs (14 atoms, 126 k-points, spin-polarised): from 40 s to 47 s (both of those: bands at 60 k-points) on 16 vCPUs (AMD EPYC), summing to 2.2 min.", "Together these used 3.7 vCPU-hours."]}}